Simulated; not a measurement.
{"formula": "YZrIn2", "space_group": "Pmmm", "property": "altermagnetism and spin splitting", "method": {"name": "r²SCAN", "program": "dft", "known_error": "Its classing of a given order agreed with a second analysis for all 137 antiferromagnets in our tests, so it is as sure as the calculated order and structure."}, "notes": ["The remaining notes are on the crystal's structure and ground state.", "r²SCAN can give a metal moments that are too large, or that the real one lacks, and can choose the wrong order."], "caution": "The crystal's structure or ground state is in some doubt; see the notes after the results.", "structure": {"cell": {"a": 3.265, "b": 4.415, "c": 6.668}, "sites": [["Y", "1a", 0, 0, 0], ["Zr", "1c", 0, 0, 0.5], ["In", "2t", 0.5, 0.5, 0.2671]], "relaxed_in": "r²SCAN", "starting_structure": "a calculated one from the Alexandria database"}, "values": {"is_altermagnet": false, "largest_spin_moment_within_a_sphere_μB": 0.31}, "ground_state": {"method": "r²SCAN", "program": "dft", "energy_above_hull_meV_per_atom": 43, "magnetic_order": "antiferromagnetic", "kind_of_order_is_decided_in_this_method": false}, "notes_on_the_results": {"notes": ["In the calculated order, spins are parallel out to 3.33 Å, and opposed in all of the Y–Y pairs at 4.42 Å and in all of the Zr–Zr pairs at 4.42 Å. The real crystal's pattern can be another.", "It isn't an altermagnet, since a translation takes one spin's atoms to the other's, which makes the two spins' bands the same at every k-point. None of the orders that were searched is one.", "The remaining notes are on the crystal's structure and ground state.", "The magnetic order is undecided, since the lowest states are too close to rank with confidence."]}}